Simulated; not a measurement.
{"formula": "Rb3RhF6", "space_group": "C2/m", "property": "Bader charges", "method": {"name": "r²SCAN, with Bader's analysis of the density", "program": "our DFT code", "known_error": "In our tests on over 100 crystals, our DFT code's and VASP's mean charges of an element differed by 0.01 e in the median, and by about 0.3 e at most, in perchlorates, where our DFT code's match a calculation with all the electrons."}, "notes": ["A Bader charge is not an oxidation state: in a salt it's usually smaller, and in an alloy it also counts how the atoms share the space.", "Our own script averages the atoms' charges, and gives any maximum of the density on a bond between two like atoms of a non-metal or metalloid to those atoms.", "The remaining notes are on the crystal's structure and ground state.", "In our tests on compounds of Rh, Ir, Pd, Pt or Au with oxygen or a halogen, the gap in r²SCAN was typically 30 to 50% narrower than HSE06's, which may itself be too wide."], "caution": "The crystal's structure or ground state is in some doubt; see the notes after the results.", "structure": {"cell": {"a": 10.83, "b": 6.24, "c": 6.607, "beta": 123.21}, "sites": [["Rb", "2a", 0, 0, 0], ["Rb", "4i", 0.2388, 0, 0.7312], ["Rh", "2d", 0, 0.5, 0.5], ["F", "4i", 0.2942, 0, 0.2094], ["F", "8j", 0.0516, 0.2763, 0.3444]], "relaxed_in": "r²SCAN", "starting_structure": "a calculated one from the Alexandria database"}, "values": {"mean_charges_e": {"Rb": 0.91, "Rh": 1.65, "F": -0.73}, "mean_basin_volumes_Å3": {"Rb": 26.1, "Rh": 11.9, "F": 16.0}}, "ground_state": {"method": "r²SCAN", "program": "our DFT code", "energy_above_hull_meV_per_atom": 0, "magnetic_order": "none"}, "notes_on_the_results": {"notes": ["The remaining notes are on the crystal's structure and ground state.", "The crystal's relaxation moved far from the starting structure.", "The crystal's relaxation began in space group P-1 with 10 atoms in the primitive cell, and ended within 0.03 Å of the higher symmetry of space group C2/m."]}, "run_times": {"this_property": ["Our DFT code, r²SCAN single point with Bader charges (10 atoms, 6×6×6 k-mesh): 18 s on 16 vCPUs (Intel Xeon)."]}}